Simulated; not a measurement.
{"property": "adsorption energy beyond DFT", "adsorbate": "AlCl3", "adsorbate_name": "aluminium trichloride", "adsorbate_formula": "AlCl3", "surface": "α-quartz SiO₂(0001) with 9.7 geminal silanols per nm²", "series": ["Adsorption of the methylaluminium chlorides on α-quartz SiO₂(0001) with 9.7 geminal silanols per nm², changing the number of Cl", "Adsorption of compounds of Al on α-quartz SiO₂(0001) with 9.7 geminal silanols per nm², changing the ligands", "Adsorption of the compounds MCl3 on α-quartz SiO₂(0001) with 9.7 geminal silanols per nm², changing the central atom M", "Adsorption of AlCl3 on hydroxylated SiO₂, changing its form and face", "Adsorption of AlCl3 on α-quartz SiO₂(0001), changing how the surface is ended"], "definition": "The energy of the slab with one adsorbate, less those of the relaxed clean slab and the free adsorbate, so that a negative one means binding. It has no zero-point, thermal or spin–orbit term.", "slab": "The slab was cut from the bulk crystal, with five planes of Si. Its lowest layers are held at the bulk's places, and their cut bonds are capped with OH. Its top was annealed with the learned potential PET-MAD-S 1.6, and r²SCAN+rVV10 then chose among several forms. Its cell has 35 Si, 84 O and 28 H, and one adsorbate on one side, which is 0.70 per nm².", "structures": "A value beyond DFT is from single points on r²SCAN+rVV10's lattice and structures, and not at its own minimum. The structure with the adsorbate is the lowest found in which it stays whole, from poses that learned potentials proposed. Its Al is bonded to 1 O of the surface. It accepts 1 hydrogen bond.", "methods": {"RPA": "Exact exchange and the RPA's correlation on PBEsol's orbitals, with PAW, cutoffs of 570 eV for the orbitals and 200 eV for the response, and the DFT code's own corrections for that cutoff and for the mesh. It takes the whole slab, without spin, in a cell 24 Å high, with the Γ point, and the free adsorbate in a box. rSE adds renormalised single excitations.", "CCSD(T)-corrected": "The slab's value in RPA+rSE, plus CCSD(T)'s less RPA+rSE's on the slab's atoms that lie round the adsorbate, which are cut alike from the clean slab. With H on their 10 cut bonds they make a cluster of 5 separate pieces, H4O4Si, 3 × H4O2Si and H2O. CCSD(T) is MP2, extrapolated from triple- and quadruple-zeta sets with half of the counterpoise correction, plus its difference from MP2 in the smaller set, with frozen cores, frozen natural orbitals and a tolerance of 1 meV. The sets are correlation-consistent, with diffuse functions on Cl and O. The cluster's RPA is extrapolated like its MP2, and its functionals take the larger set.", "the functionals": "Plane-wave PAW DFT, with a dipole correction and Gaussian smearing of 0.01 eV, extrapolated to none. r²SCAN+rVV10 relaxed the slabs at a cutoff of 570 eV with the Γ point. rev-vdW-DF2, RPBE-D3, HSE06-D3 and ωB97M-V are self-consistent single points on those structures, at 510 eV (570 for ωB97M-V). D3 is the dftd3 library's, with zero damping for RPBE and Becke–Johnson damping for HSE06. The free adsorbate is in a box, at Γ. The DFT code's cutoffs are the middle of a smooth edge, and its single points have its search for lower electronic states. The slab's runs have no spin, and that with the adsorbate was tested for a magnetic state."}, "known_errors": {"beyond DFT": "This sort of face and adsorbate is unchecked against measurements. Against 14 measured energies of small molecules on hydroxylated silica, CCSD(T)-corrected erred by 0.43 eV (79%) on average, nearly all by binding too strongly, which missed our marks; r²SCAN+rVV10 erred by 0.51 eV (95%) in the same cases. All but one set a powder against the best site of one patch of glass, which is a hollow or a strained Si. In tests of convergence alone, a finer mesh or a higher response cutoff moved the RPA by 0.01 eV (1%) on average. A larger cluster moved the corrected value by 0.01 eV (1%). It also keeps the difference between RPA+rSE in plane waves and in Gaussians, which was 0.02 eV (2%) on average and 0.09 eV at most.", "the functionals": "Against 14 measured energies of small molecules on hydroxylated silica, r²SCAN+rVV10 failed our check. It missed them by 0.51 eV on average (95% of their mean), mostly binding too strongly, and changes between like cases by 0.30 eV (326%). The other methods' errors in the energies were 83% in rev-vdW-DF2, 78% in RPBE-D3, 101% in HSE06-D3 and 93% in ωB97M-V. All but one of those cases set a powder against the best site of a small patch of glass, which has deep hollows and strained Si. They leave out additions across a Si–O bond, by a rule made after the first results. On quartz, the one crystal, r²SCAN+rVV10's error was 5%. None of those adsorbates had Al or Cl. In 76 adsorptions of molecules on silicon and, less often, its oxide and nitride, mostly weak ones, the mean differences from our values corrected to CCSD(T) were 8% (0.05 eV) for r²SCAN+rVV10, 10% for rev-vdW-DF2, 12% for ωB97M-V, 15% for RPBE-D3 and 17% for HSE06-D3. In 70 random cases, two searches that were at least as thorough as this one differed by over 0.05 eV in five (by up to 1.2 eV, or about 50%), and in a sixth only one of them found a minimum with the molecule whole. So a lower structure is missed in a few per cent or more. In 25 cases, 1.3 to 2 times the area moved the energy by 0.02 eV on average (1%), and 0.19 at most. In 27 cases on nine crystalline faces, a slab half as thick again moved it by 0.01 eV on average (1%) and 0.08 at most, but on rutile TiO₂(110) the thickness moved it by up to 0.3 eV (12%)."}, "notes": ["The energies count from a single molecule, but its vapour can be largely dimers or larger clusters, from which it would bind less strongly."], "adsorption_energy_eV": {"CCSD(T)-corrected": -1.55, "RPA+rSE": -1.53, "RPA": -1.44, "r²SCAN+rVV10": -1.67, "rev-vdW-DF2": -1.45, "RPBE-D3": -1.34, "HSE06-D3": -1.68, "ωB97M-V": -1.64}, "agreement": "All the methods agree on the sign.", "by_how_much_each_binds_more_than_that_CCSD(T)_value_percent": {"RPA+rSE": -1, "RPA": -7, "r²SCAN+rVV10": 8, "rev-vdW-DF2": -6, "RPBE-D3": -14, "HSE06-D3": 8, "ωB97M-V": 6}, "parts_of_RPA+rSE_eV": {"without_correlation": -0.8, "RPA_correlation": -0.64, "single_excitations": -0.09}, "the_cluster": {"adsorption_energy_on_it_alone_eV": {"r²SCAN+rVV10": -1.56, "ωB97M-V": -1.5, "Hartree–Fock": -0.99, "MP2": -1.48, "RPA": -1.34, "RPA+rSE": -1.43, "CCSD(T)": -1.45}, "the_slab's_CCSD(T)_value_with_r²SCAN+rVV10_in_place_of_RPA+rSE_eV": -1.56, "whole_counterpoise_correction_of_extrapolated_MP2_eV": 0.024, "largest_T1_diagnostic": 0.012, "structure": {"about": "In Å, with z along the outward normal. The cluster's last 10 H are its caps.", "adsorbate": ["Al 0.00 0.00 0.00", "Cl 2.08 0.42 0.03", "Cl -1.20 1.72 0.37", "Cl -0.64 -1.78 0.89"], "cluster": ["O -0.17 -1.08 -4.24", "O -2.56 1.79 -3.38", "O 1.94 0.16 -3.37", "Si -3.78 0.86 -2.90", "Si 0.78 -0.86 -2.96", "Si -0.20 4.12 -2.88", "Si 4.46 2.45 -2.84", "O -0.30 -0.24 -1.82", "O -1.12 5.04 -1.90", "O 4.49 -1.39 -1.84", "O 3.58 3.38 -1.82", "H -1.27 -0.27 -2.06", "H -2.07 4.83 -1.89", "H 3.54 -1.58 -1.76", "H 2.65 3.13 -1.69", "O 1.55 -2.11 -2.31", "O 0.45 2.86 -2.10", "O 5.22 1.21 -2.15", "O -2.97 -0.40 -2.25", "H 1.13 -2.95 -2.03", "H -0.05 2.54 -1.32", "H 4.81 0.35 -1.92", "H -3.38 -1.26 -2.00", "H -0.81 -1.74 -4.52", "H -2.30 2.30 -4.16", "H 2.24 0.66 -4.13", "H -4.63 0.53 -4.07", "H -4.63 1.61 -1.93", "H -1.00 3.78 -4.08", "H 0.99 4.89 -3.34", "H 3.59 2.12 -3.99", "H 5.59 3.28 -3.33", "H 5.01 -1.92 -2.45"]}}, "run_times": ["r²SCAN+rVV10 and ωB97M-V on capped clusters or the free adsorbate, in a quadruple-zeta basis, in the DFT code (37 atoms): 9 s on one H100.", "r²SCAN+rVV10 and ωB97M-V on capped clusters or the free adsorbate, in a quadruple-zeta basis, in the DFT code (4 atoms): 3 s on 16 vCPUs (AMD EPYC).", "MP2 on capped clusters or the adsorbate, in triple- and quadruple-zeta bases, in the DFT code (37 atoms): 74 s on one H200.", "MP2 on capped clusters or the adsorbate, in triple- and quadruple-zeta bases, in the DFT code (4 atoms): 4 s on 16 vCPUs (AMD EPYC).", "the RPA on PBEsol's orbitals, for capped clusters or the adsorbate, in triple- and quadruple-zeta bases, in the DFT code (33 atoms): 90 s on one H100.", "the RPA on PBEsol's orbitals, for capped clusters or the adsorbate, in triple- and quadruple-zeta bases, in the DFT code (4 atoms): 5 s on 16 vCPUs (AMD EPYC).", "CCSD(T) on capped clusters or the free adsorbate, in a triple-zeta basis, in the DFT code (37 atoms): 32 s on one H200.", "CCSD(T) on capped clusters or the free adsorbate, in a triple-zeta basis, in the DFT code (4 atoms): 4 s on 16 vCPUs (AMD EPYC).", "the RPA on PBEsol's orbitals, in the DFT code, 2 runs (147 to 151 atoms): 77 to 87 s each on one H100.", "the RPA on PBEsol's orbitals, for the free adsorbate, in the DFT code (4 atoms): 21 s on one H100."]}